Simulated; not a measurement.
{"formula": "Sc4Os7Ge6", "space_group": "Im-3m", "property": "optical response and colour of a metal", "method": {"name": "r²SCAN", "program": "dft", "known_error": "In our tests on 21 metals, its reflectance near 633 nm missed the measured one by 4 percentage points in the median, but by 19 to 28 in copper, TiN and AuAl₂, and in an earlier test by 38 in VN."}, "notes": ["The spectrum is that of independent particles, without local fields or spin–orbit coupling. The free electrons' damping isn't calculated, but taken as 0.1 eV. The transitions between bands are smeared by 0.1 eV, and their lifetimes, which would smooth peaks and dips, are left out.", "A reflectance is a flat surface's at normal incidence, and the colour is that of its mirror reflection in daylight. They and ε are means over polarisations. The film is free-standing and has that mean ε, and the sunlight is AM1.5G. The sphere is far smaller than the wavelength, and a value for a range is a mean over photon energy. The dip is the lowest clear local minimum from 390 to 750 nm, and its place is only rough.", "These are the figures of the magnetic order that is given, and can change much with that order. The plasma energy and colour can be far off if the moments are false.", "The lowest plasmon is taken as the first energy at which ε₁ rises through zero with an ε₂ under 2, or under 5 if that zero is sharp. The strongest peak of energy loss can lie far higher. Over 8 eV ε₁ often grazes zero, so the plasmon can be many eV wide, and another zero could have counted. Its energy hasn't been tested against measurement."], "caution": "The crystal's structure or ground state is in some doubt; see the notes after the results.", "values": {"unscreened_plasma_energy_of_free_electrons_eV": 2.43, "lowest_plasmon_eV": 21.37, "interband_onset_eV": null, "reflectance_percent": {"450 nm": 49, "550 nm": 46, "633 nm": 49, "650 nm": 49}, "permittivity_at_633_nm": {"ε1": 7.7, "ε2": 20}, "dip_in_reflectance": {"wavelength_nm": 510, "reflectance_percent": 43}, "interband_ε2": {"0.5 eV": 34, "0.75 eV": 30, "1 eV": 25, "1.25 eV": 18, "1.5 eV": 19, "2 eV": 19, "3 eV": 17, "5 eV": 9.7}, "colour_CIELAB": {"L*": 74, "a*": 4, "b*": -2, "C*": 4}, "sunlight_absorbed_by_an_opaque_piece_percent": 50, "daylight_through_a_10_nm_film_percent": 25, "absorption_of_a_small_sphere_in_water_um2_per_um3": {"400 to 700 nm": 10, "700 to 1350 nm": 5.1}, "mean_interband_ε2_from_800_to_2500_nm": 24}, "structure": {"cell": {"a": 8.132}, "sites": [["Sc", "8c", 0.25, 0.25, 0.25], ["Os", "2a", 0, 0, 0], ["Os", "12d", 0.25, 0, 0.5], ["Ge", "12e", 0.3063, 0, 0]], "relaxed_in": "r²SCAN", "starting_structure": "a calculated one from the Materials Project"}, "ground_state": {"method": "r²SCAN", "program": "dft", "energy_above_hull_meV_per_atom": 29, "magnetic_order": "ferromagnetic", "kind_of_order_is_decided_in_this_method": false}, "notes_on_the_results": {"notes": ["The mean ε₁ first rises through zero at 0.72 eV, but with an ε₂ of 32 that is too damped to count as a plasmon. The lowest zero that is sharp, or has little loss, is the plasmon at 21.37 eV.", "Up to 8 eV, the mean ε₂ of the transitions between bands has a local peak of 20 at 3.4 eV. It is already over 1 at 0.3 eV, the lowest energy that is looked at, so no onset is given. A clear window, in which it stays under 1 just above the plasmon, is looked for only where the plasmon lies under 5 eV.", "The absorption of a small sphere of it in water has no strong, clear peak between 0.5 and 5 eV, but rises to 53 μm² per μm³ by 5 eV. The sphere's plasmon needs ε₁ near −3.5 and a small ε₂.", "The remaining notes are on the crystal's structure and ground state.", "The magnetic order is undecided, since the lowest states are too close to rank with confidence. DFT often gives a metal weak moments that the real one lacks, so this one's may not be real.", "The moments vanish in a run with spin–orbit coupling, so the magnetic order that is given may exist only without it."]}, "run_times": {"this_property": ["r²SCAN single point with independent-particle optics (17 atoms, 7×7×7 k-mesh, 258 bands, k·p interpolation between the k-points, spin-polarised): 3.1 min on 4 vCPUs (Intel Xeon 6975P-C)."]}}